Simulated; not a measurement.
{"formula": "Sr2RhIrAl4", "space_group": "Amm2", "property": "plasma frequency and Fermi velocity", "method": {"name": "r²SCAN", "program": "The DFT code and BoltzTraP2 26.3.1", "known_error": "In our tests on 28 metals, its plasma frequencies missed the measured ones by 13% in the median and were mostly too high, most of all in the magnets Fe and FeSn, at 1.7 and 2.6 times the measured."}, "notes": ["BoltzTraP2 interpolated the bands from 505 irreducible k-points. The sums over the Fermi surface are at 300 K, without spin–orbit coupling. The plasma frequency is Drude's, unscreened. All electrons are taken to have one mean free path λ, which isn't calculated. Correlations that make electrons heavier are left out."], "values": {"plasma_frequency_eV": 4.05, "rms_fermi_velocity_1e5_m_per_s": 5.59, "resistivity_times_mean_free_path_1e-16_ohm_m2": 18.4, "lowest_plasma_frequency_eV": 2.12, "highest_plasma_frequency_eV": 4.99, "resistivity_times_mean_free_path_along_best_axis_1e-16_ohm_m2": 12.7, "resistivity_times_mean_free_path_along_worst_axis_1e-16_ohm_m2": 50.5}, "structure": {"cell": {"a": 7.29, "b": 4.229, "c": 11.495}, "sites": [["Sr", "2a", 0, 0, 0], ["Sr", "2b", 0.5, 0, 0.0964], ["Rh", "2a", 0, 0, 0.2651], ["Ir", "2b", 0.5, 0, 0.8295], ["Al", "4c", 0.1874, 0, 0.7339], ["Al", "4c", 0.3128, 0, 0.3613]], "relaxed_in": "r²SCAN", "starting_structure": "a calculated one from the Open Quantum Materials Database"}, "ground_state": {"method": "r²SCAN", "program": "dft", "energy_above_hull_meV_per_atom": 22, "magnetic_order": "none"}, "notes_on_the_results": {"notes": ["The plasma frequency is 4.99 eV along b, 4.44 along a and 2.12 along c, with a root mean square of 4.05. On their own k-mesh, these sums have 0.44 states per eV and atom at the Fermi level.", "The resistivity times λ is 12.7 × 10⁻¹⁶ Ω m² along b, 15.4 along a and 50.5 along c, with a harmonic mean of 18.4."]}, "run_times": {"this_property": ["r²SCAN single point with band energies (8 atoms, 240 k-points, bands at 88 k-points): 25 s on 4 vCPUs (AMD EPYC).", "r²SCAN single point with band energies, 4 runs (8 atoms, 240 k-points): from 11 s (bands at 228 k-points) to 20 s (bands at 320 k-points) on 16 vCPUs (AMD EPYC), summing to 64 s.", "BoltzTraP2, band interpolation and Boltzmann transport, 3 runs (8 atoms, 5 bands): from 5 s (88 irreducible k-points) to 6 s (505 irreducible k-points) on 4 vCPUs (AMD EPYC), summing to 16 s.", "Together these used 20 vCPU-minutes."]}}